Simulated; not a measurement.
{"formula": "CaMn4Al8", "space_group": "I4/mmm", "property": "phonon-limited electrical resistivity", "method": {"name": "An attempt at harmonic phonons and their coupling to each spin's electrons by linear response in PBEsol, without spin–orbit coupling, and then at the Boltzmann equation with the spins held as they came out, whose result our own script scales to the converged plasma energies", "program": "dft"}, "notes": ["Magnons and disorder of the spins are left out. They add to the resistivity and mix the two spins' currents, the more so the nearer the ordering temperature is, which isn't calculated here.", "These numbers are for spins that are held in order, which can itself make directions differ. If the real crystal orders only below 300 K, or not at all, then at 300 K its current isn't polarised, and any disordered moments may scatter more than the phonons do.", "It's in PBEsol since we don't run r²SCAN's linear response on magnets.", "The remaining notes are on the crystal's structure and ground state.", "r²SCAN can give a metal moments that are too large, or that the real one lacks, and can choose the wrong order."], "caution": "Some of these results are doubtful; see the notes after them.", "structure": {"cell": {"a": 8.93, "c": 5.205}, "sites": [["Ca", "2a", 0, 0, 0], ["Mn", "8f", 0.25, 0.25, 0.25], ["Al", "8i", 0.3432, 0, 0], ["Al", "8j", 0.2719, 0.5, 0]], "relaxed_in": "r²SCAN", "starting_structure": "a calculated one from the Materials Project"}, "values": {"resistivity_300K_microohm_cm": null}, "ground_state": {"method": "r²SCAN", "program": "dft", "energy_above_hull_meV_per_atom": 16, "magnetic_order": "antiferromagnetic"}, "notes_on_the_results": {"notes": ["No value is given. PBEsol loses or turns 59% of its moments, so the response would be of another state than the ground state's. Either state may be the real one.", "The run's numbers follow all the same. They may be far off.", "The DFT code relaxed the crystal again in PBEsol, starting from the ground state's magnetic order, where its volume is 8.2% smaller and its cell's proportions change by 2%. The moments within its atoms' spheres are 59% below the ground state's. Linear response gave its harmonic phonons and their coupling to each spin's electrons, on a mesh that stands for a supercell 16 Å wide.", "With the spins held as they came out, the Boltzmann equation gives a perfect crystal 258 μΩ cm from phonons at 300 K, as the inverse of its mean conductivity. It is 170 along a, 278 along b and 466 along c. The mean free path, weighted by the current, is 1.16 nm. That is so short that a real crystal's resistivity would begin to saturate.", "Carriers, in PBEsol: those of each spin have a plasma energy of 1.28 eV and 0.47 states per eV per atom, with λ = 0.98 and λ_tr = 0.90. λ_tr counts each collision by how much it turns the current.", "The two spins conduct alike along every direction, so the current isn't polarised.", "By Drude's formula, the resistivity is scaled from the plasma energies on the Fermi surface's mesh to the converged ones. On half as many points along each axis of that mesh, it differs by up to 7%. For a spin that carries much of the current, the density of states on the mesh for the Fermi surface is 6% above the converged one, so λ is probably about as much too high. The phonons' own mesh wasn't refined. The phonons were calculated directly at none of the wavevectors that would double the magnetic cell, so an instability there could be missed.", "The remaining notes are on the crystal's structure and ground state.", "A non-collinear magnetic order, of which none was calculated, is likely to be lower.", "In its magnetic order, a distortion strains the crystal by up to 0.3% and shifts atoms by up to 0.05 Å, which is averaged out in the structure that is given."], "on_the_method": {"known_error": "It leaves out magnons and disorder of the spins, and in our tests it gave 0.24 to 0.79 times the measured resistivities of seven magnets that are ordered at 300 K, and Fe's current a polarisation of 21%, against 77% measured in a film (arXiv:2412.20531). Those runs had passed the checks that this one failed."}}, "run_times": {"this_property": ["PBEsol single point (26 atoms, 30 k-points, spin-polarised): 21 s on 4 vCPUs (AMD EPYC).", "PBEsol single point (26 atoms, 240 k-points, spin-polarised): 36 s on 16 vCPUs (AMD EPYC).", "PBEsol relaxation (26 atoms, 120 k-points, spin-polarised, 10 steps): 85 s on 16 vCPUs (AMD EPYC).", "PBEsol DFPT electron–phonon coupling with its ground state and Boltzmann resistivity (26 atoms, 72 k-points, 9-point q-mesh, 1,944-point fine k- and q-mesh, spin-polarised): 5.1 h on 60 vCPUs (AMD EPYC).", "Together these used 305 vCPU-hours."]}}